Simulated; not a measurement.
{"formula": "Nd3Sb5O12", "space_group": "I-43m", "property": "relaxed structure and formation energy", "method": {"name": "r²SCAN", "program": "our DFT code", "known_error": "On compounds of trivalent lanthanides with 4f in the core in our tests, it missed measured volumes by 1.5% and five formation enthalpies by 0.1 eV per atom on average. Its competing phases and elements may have used any of our builds. Put on one zero, their energies agreed within 0.13 meV per atom in nine of ten, but about one magnetic run in fifty ended in another state."}, "notes": ["A learned potential took the relaxation's first steps, and DFT finished it. No distortion of lower symmetry was looked for, except any that an order of spins or orbitals brings, so the crystal may be unstable against one.", "The values with spin–orbit coupling rest on a further run, with no atom moved. All the others leave it out. In our tests on six compounds, our DFT code and VASP differed by 0.01 eV per atom on average in the coupling's effect on the formation energy.", "The hull is built from a list of measured and predicted phases of these elements, in the same method. Most of those were relaxed by a learned potential and then loosely by DFT, which in a few left the potential's cell as it was.", "A label such as Sb1 counts that element's sites, in the structure's order.", "The formation energy is relative to double hcp Nd, rhombohedral Sb and O₂ molecules.", "Our list of phases has no other structure of this formula, so none was compared.", "Nd is calculated as trivalent, with its 4f electrons held in the core, so their moment and levels are left out. Its PAW file is pslibrary's, regenerated with an added f projector that was set by agreement with VASP.", "Holding 4f in the core leaves false steps in formation energy from one lanthanide to the next. In our tests against measurement, and relative to La₂O₃, the sesquioxides in plain r²SCAN are bound too weakly by 0.4 eV for each Pr, 0.25 for Nd and 0.1 for Sm, and too strongly by up to 0.1 for Tb to Er and 0.2 for Tm. Gd's and Lu's, with 4f in the valence, are 0.15 and 0.2 too weak on that scale. The steps are smaller in alloys. The energy above the hull mostly cancels these steps. A frozen 4f shell overstates the lanthanides' contraction. In our r²SCAN tests against measured cells, insulators' volumes were typically 2% too large with Pr or Nd and 1 to 2% too small with Dy to Tm, against 0.5% too large with Y, La or Lu.", "The gap in r²SCAN is usually too narrow, but the 4f levels that are left out, above all Pr's and Tb's, can really lie inside a wide gap, and make the real one narrower still.", "Its values with spin–orbit coupling are our DFT code's without it, plus the changes that VASP finds in r²SCAN, since our DFT code can't add it with our PAW files that hold 4f electrons in the core."], "values": {"formation_energy_eV_per_atom": -2.346, "energy_above_hull_meV_per_atom": 0, "band_gap_eV": 3.64, "gap_is_direct": true, "least_direct_gap_eV": 3.64, "density_g_per_cm3": 6.08, "volume_Å3_per_atom": 16.85, "magnetic_order_without_4f_moments": "none", "formation_energy_with_spin_orbit_eV_per_atom": -2.335, "band_gap_with_spin_orbit_eV": 3.62, "least_direct_gap_with_spin_orbit_eV": 3.62, "dimensions_of_bonding": 3, "is_polar": false, "nearest_neighbours_Å": {"Sb–O": 1.96, "Nd–O": 2.33}, "neighbours": {"Nd": "8 O (4 at 2.33 and 4 at 2.69 Å)", "Sb1": "6 O (3 at 2.01 and 3 at 2.82 Å) [SbO₃ trigonal pyramid]", "Sb2": "4 O (2 at 1.96 and 2 at 2.24 Å, the nearest two 103° apart) [SbO₄, all to one side, with angles of 80, 103 and 149°]", "O1": "2 Sb at 1.96 and 2.82 Å and 2 Nd at 2.33 Å", "O2": "2 Sb at 2.01 and 2.24 Å (138° apart) and 2 Nd at 2.69 Å"}, "shortest_distances_of_other_pairs_Å": {"Nd–Sb": 3.68, "Sb–Sb": 3.87, "Nd–Nd": 3.91}, "lowest_mixture_of_other_formulas": [{"formula": "NdSbO4", "space_group": "P2_1/c", "share_of_atoms": 0.9, "formation_energy_eV_per_atom": -2.554, "structure_is_from": "the Materials Project"}, {"formula": "Sb", "share_of_atoms": 0.1}], "energy_above_that_mixture_meV_per_atom": -48}, "measured": ["Measured: volume 16.80 Å³/atom (diffraction)."], "structure": {"cell": {"a": 11.048}, "sites": [["Nd", "12d", 0.25, 0.5, 0], ["Sb", "8c", 0.2465, 0.2465, 0.2465], ["Sb", "12e", 0.2803, 0, 0], ["O", "24g", 0.0977, 0.0977, 0.391], ["O", "24g", 0.1383, 0.1383, 0.6658]], "relaxed_in": "r²SCAN", "before_relaxation": {"source": "a calculated one from the Materials Project", "space_group": "I-43m", "cell": {"a": 11.013}, "sites": [["Nd", "12d", 0.25, 0.5, 0], ["Sb", "8c", 0.246, 0.246, 0.246], ["Sb", "12e", 0.2787, 0, 0], ["O", "24g", 0.0982, 0.0982, 0.3901], ["O", "24g", 0.1378, 0.1378, 0.6663]]}}, "notes_on_the_results": {"notes": ["Through its 8 O, Nd shares edges with 4 Nd and 8 Sb. Through its 6 O, Sb1 shares edges with 6 Nd, and corners with 6 Sb (Sb–O–Sb 107 to 138°). Through its 4 O, Sb2 shares edges with 4 Nd, and corners with 4 Sb (Sb–O–Sb 107 to 138°).", "The relaxed crystal is itself among the listed phases, one from the Materials Project, and the Materials Project or the COD lists a sample in its space group.", "No moments survive from a start with parallel spins.", "The band gap is direct, at N.", "In VASP's r²SCAN, the gap with spin–orbit coupling is 3.62 eV, against 3.64 eV without it."]}, "run_times": {"relaxation_and_ground_state": ["The learned potential PET-OMat, first guess at the structure, which DFT may not use (40 atoms): 10 s on 4 vCPUs (AMD EPYC).", "Our DFT code, r²SCAN single point, 2 runs (40 atoms): 50 s (3×3×3 k-mesh, spin-polarised) and 50 s (4×4×4 k-mesh) on 4 vCPUs (AMD EPYC).", "Our DFT code, r²SCAN relaxation (40 atoms, 3×3×3 k-mesh, 6 steps): 22 s on 16 vCPUs (AMD EPYC).", "Our DFT code, r²SCAN single point with band energies, 3 runs (40 atoms, 3×3×3 k-mesh): from 19 s (bands at 12 k-points) to 34 s (bands at 22 k-points) on 16 vCPUs (AMD EPYC), summing to 83 s."]}}